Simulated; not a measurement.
{"formula": "Mg2Ag2Zn15", "space_group": "R-3m", "property": "electric field gradients and quadrupole couplings", "method": {"name": "r²SCAN", "program": "dft", "known_error": "In our tests on 74 crystals, 83 quadrupole couplings of various elements lay typically 10% from the measured ones, and within 25% four times in five, though small ones can be far off."}, "notes": ["The gradients are for atoms at rest. Vzz is the tensor's principal value of largest size. A coupling is the size of eQVzz/h, for the isotope's tabulated quadrupole moment Q (Stone, IAEA, INDC(NDS)-0833, 2021). A site's number counts its element's sites in the structure's order."], "caution": "Some of these results are doubtful; see the notes after them.", "structure": {"cell": {"a": 8.95, "c": 12.743}, "sites": [["Mg", "6c", 0, 0, 0.3497], ["Ag", "6c", 0, 0, 0.1133], ["Zn", "9d", 0.5, 0, 0.5], ["Zn", "18f", 0.3033, 0, 0], ["Zn", "18h", 0.1612, 0.8388, 0.4868]], "relaxed_in": "r²SCAN", "starting_structure": "a calculated one from the Alexandria database"}, "values": {"sites": {"Mg": {"Vzz_1e21_V_per_m2": 0.0}, "Ag": {"Vzz_1e21_V_per_m2": 5.01, "asymmetry": 0.0}, "Zn1": {"Vzz_1e21_V_per_m2": -2.47, "asymmetry": 0.23, "Vzz_axis": "at 39° to its shortest bond (to Zn)", "isotope": "67Zn", "quadrupole_coupling_size_MHz": 7.28, "highest_NQR_line_MHz": 2.16}, "Zn2": {"Vzz_1e21_V_per_m2": -2.91, "asymmetry": 0.89, "Vzz_axis": "at 13° to its shortest bond (to Zn)", "isotope": "67Zn", "quadrupole_coupling_size_MHz": 8.58, "highest_NQR_line_MHz": 2.31}, "Zn3": {"Vzz_1e21_V_per_m2": -1.91, "asymmetry": 0.86, "Vzz_axis": "at right angles to c", "isotope": "67Zn", "quadrupole_coupling_size_MHz": 5.64, "highest_NQR_line_MHz": 1.52}}}, "ground_state": {"method": "r²SCAN", "program": "dft", "energy_above_hull_meV_per_atom": 36, "magnetic_order": "none"}, "notes_on_the_results": {"notes": ["At Zn1, a coarser mesh of k-points changes the gradient by 6%.", "At Zn3, a coarser mesh of k-points changes the gradient by 10%.", "At Mg, Vzz is under 0.005 in size, and is counted as zero.", "At Ag, a coarser mesh of k-points may change the gradient by up to a quarter, or by 0.04 × 10²¹ V/m² where it is small.", "Where the asymmetry is near 1, Vzz's sign and axis say little."]}, "run_times": {"this_property": ["r²SCAN single point with electric field gradients, 2 runs (19 atoms): 12 s (400 k-points) and 17 s (720 k-points) on 16 vCPUs (AMD EPYC)."]}}